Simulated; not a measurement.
{"series": "Na on Bi's site in different crystals", "what_changes": "the host, in order of its band gap", "about": "These values are gathered from the members' own records, and the series may have further members that aren't given here. A pair of members is compared in the methods that have both. The methods disagree on it if two put it in opposite orders, each by more than any stated margin, and it's otherwise too close to tell if one is within that margin. Signs are counted likewise. A percentage is null where the mean size is within the margin. Agreement between methods doesn't show that they're right.", "quantities": [{"quantity": "the acceptor level, at which it turns negative, in eV above the valence-band top", "methods_and_checks": ["Each member is one guest atom in a supercell at one k-point, corrected for the cell's size, and usually by a larger cell in r²SCAN, which in narrow gaps has four. With VASP its structures were searched for in PBEsol and relaxed in r²SCAN, with rVV10 where that is named. The hybrids HSE06 and DD-RSH-CAM, in our DFT code, start mainly from those and from each other's, and r²SCAN's levels are set against HSE06's band edges, so the three aren't independent. Spin–orbit coupling is left out. Where an element has several sites, members may be on different ones. A value that isn't settled is left out, and the members' own records have further doubts. On 104 measured levels r²SCAN was 14% of the gap off on average, which passed our mark. It missed on 3d metals on a site and in Ge. On 105 measured levels HSE06 was 13% of the gap off on average, which passed our mark. It missed on 3d metals on a site, on interstitials and in Ge. On 98 measured levels DD-RSH-CAM was 16% of the gap off on average, which passed our mark. It missed on 3d metals on a site, on interstitials, in Ge, on single acceptors, on interstitial hydrogen and on 3d metals. The tests of the method as it's run here weren't blind: the calculation, and our rules for which values count, were refined after results on those cases had been seen, though nothing was fitted to them. In earlier blind tests against measurement, all three passed our mark on hydrogen and missed it on single donors, and r²SCAN passed it on 3d metals and missed it on single acceptors. A level in the gap is never negative, so the tally of signs says nothing here."], "members": [{"member": "Bi2Se3 (R-3m)", "note": "It is (+2/−2) in HSE06. A hydrogen-like model gives it in r²SCAN+rVV10 and DD-RSH-CAM.", "r²SCAN+rVV10": 0.0, "HSE06": 0.03, "DD-RSH-CAM": 0.0}, {"member": "Bi2Te3 (R-3m)", "note": "A hydrogen-like model gives it in each method.", "r²SCAN+rVV10": 0.0, "HSE06": 0.0, "DD-RSH-CAM": 0.0}], "agreement": {"margin": 0.05, "all methods": {"on_each_member's_sign": {"agree": 0, "disagree": 0, "too_close_to_tell": 2}, "on_each_pair's_order": {"agree": 0, "disagree": 0, "too_close_to_tell": 1}}, "HSE06 against r²SCAN+rVV10": {"on_each_member's_sign": {"agree": 0, "disagree": 0, "too_close_to_tell": 2}, "on_each_pair's_order": {"agree": 0, "disagree": 0, "too_close_to_tell": 1}, "mean_difference": 0.015, "mean_absolute_difference_as_percent_of_the_mean_size": null, "mean_absolute_difference_in_changes_between_members_as_percent_of_their_mean_size": null}, "DD-RSH-CAM against r²SCAN+rVV10": {"on_each_member's_sign": {"agree": 0, "disagree": 0, "too_close_to_tell": 2}, "on_each_pair's_order": {"agree": 0, "disagree": 0, "too_close_to_tell": 1}, "mean_difference": 0.0, "mean_absolute_difference_as_percent_of_the_mean_size": null, "mean_absolute_difference_in_changes_between_members_as_percent_of_their_mean_size": null}}}, {"quantity": "formation energy from the elements at 0 K, with the Fermi level in mid-gap, in eV", "methods_and_checks": ["The guest comes from its element at 0 K, and any atom that it replaces returns to its own, so no compound limits their chemical potentials. The Fermi level is in the middle of HSE06's gap, and each method has its own lowest charge there. The elements have r²SCAN's structures and magnetic orders in each method, but for weak moments and moves worth under 0.05 eV, and any change that r²SCAN found in a larger supercell is added in each. Unless it's noted otherwise, the r²SCAN and rev-vdW-DF2 values are VASP's, shifted by our DFT code's difference from it on single points in r²SCAN. The HSE06 value comes from the same code and supercells as its levels, with no dispersion forces. The rev-vdW-DF2 value comes from single points in VASP on r²SCAN's structures and spins, at each charge within 0.5 eV of the lowest in r²SCAN. HSE06's and rev-vdW-DF2's formation energies haven't been checked against measurements."], "members": [{"member": "Bi2Se3 (R-3m)", "r²SCAN+rVV10": -0.68, "HSE06": -0.58, "rev-vdW-DF2": -0.35}, {"member": "Bi2Te3 (R-3m)", "r²SCAN+rVV10": -0.81, "HSE06": -0.78, "rev-vdW-DF2": -0.5}, {"member": "SrBi2Ta2O9 (Cmc2_1)", "r²SCAN": 0.34, "HSE06": 0.23, "rev-vdW-DF2": 0.55}], "agreement": {"margin": 0.1, "all methods": {"on_each_member's_sign": {"agree": 3, "disagree": 0}, "on_each_pair's_order": {"agree": 3, "disagree": 0}}, "rev-vdW-DF2 against HSE06": {"on_each_member's_sign": {"agree": 3, "disagree": 0}, "on_each_pair's_order": {"agree": 3, "disagree": 0}, "mean_difference": 0.277, "mean_absolute_difference_as_percent_of_the_mean_size": 52.2, "mean_absolute_difference_in_changes_between_members_as_percent_of_their_mean_size": 8.9}, "r²SCAN+rVV10 against HSE06": {"on_each_member's_sign": {"agree": 2, "disagree": 0}, "on_each_pair's_order": {"agree": 1, "disagree": 0}, "mean_difference": -0.065, "mean_absolute_difference_as_percent_of_the_mean_size": 9.6, "mean_absolute_difference_in_changes_between_members_as_percent_of_their_mean_size": 35.0}}}]}